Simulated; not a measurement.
{"property": "hyperfine couplings of a paramagnetic defect, as ESR and ENDOR would see them", "host": "β-Ga₂O₃", "formula": "Ga2O3", "defect": "Fe on a site of Ga next to Li on a site of Ga", "symbol": "Fe_Ga–Li_Ga", "charge": 1, "spin_S": "3", "lies_on": "site 1 of Ga's 2 kinds (4 O at a mean 1.84 Å in the crystal) and site 2 of Ga's 2 kinds (6 O at a mean 2.00 Å in the crystal)", "method": "Every coupling is calculated by DFT, and not measured, in the plane-wave PAW program VASP 6.6.1 (a patched build), with the tensors as in Szász, Hornos, Marsman and Gali (Phys. Rev. B 88, 075202). Each is under its method's name: the screened hybrid HSE06; DD-PBE0, an unscreened hybrid with a share of 1/ε∞ = 0.265 of exact exchange (with ε∞ from r²SCAN in our DFT code); the meta-GGA r²SCAN; or the GGA PBEsol. With less exact exchange a trapped carrier tends to spread further. The cell has 170 sites, on r²SCAN's lattice from our DFT code, with the Γ point alone, a cutoff of 435 eV and the PAW files Fe_pv, Ga_d_GW, Li_sv_GW and O. The starting structure and the spin came from an earlier search over sites, shapes and spins, in r²SCAN and HSE06 in our DFT code. HSE06 relaxed it at that spin, aiming at forces under 0.05 eV/Å. Each method was then made self-consistent at that one structure and spin, from HSE06's orbitals. The contact term includes VASP's perturbative term for the core's polarisation at Fe and O, which VASP finds with a GGA's potential in every method. It leaves out the frozen core's polarisation at Ga. No zero-field splitting is given, since this method can't give one for spins on heavier atoms or on separate anions. The calculation is scalar-relativistic, with no spin–orbit coupling, and so has no g shift and no orbital term. It has no vibrations either. Nuclear spins, moments and abundances are from EasySpin's table, after Stone (IAEA INDC(NDS)-0658 and 0650).", "lab_check": "For transition-metal guests' own nuclei, the method missed its check against 28 measured couplings: HSE06's median error in a coupling's size was 39%, with 8 within 30%. DD-PBE0's was 39%, r²SCAN's 51% and PBEsol's 48%. Even the 16 d³ and d⁵ ions of V to Fe, which have little orbital moment, were all too small in size in HSE06, by 30 to 57%. The 5 d⁷ and d⁸ ions of Co, Ni and Cu, whose orbital term is left out, were all too large, by 15 to 216%. For nuclei other than transition-metal guests' own, the method passed its check against 73 measured couplings of 45 centres: HSE06's median error in a coupling's size was 7%, with 65 within 30%. DD-PBE0's was 7%, r²SCAN's 10% and PBEsol's 19%. HSE06's median error in 16 measured quadrupole couplings' sizes was 8%, and 58 of 71 centres had the point group of their source's model. Signs weren't checked, and many of the measured values were read from abstracts or from others' tables. Another 8 measured centres have no finished calculation.", "known_error": "In tests in HSE06 on a few centres, the largest coupling of the atom with the most spin changed by up to 7% in a cell twice as large (5 centres, in SiC, AlN, Si₃N₄ and HfO₂), by up to 3% with a higher cutoff and finer grids (9 centres), and by under 1% when relaxed further (10). In the first two of those tests, weaker couplings changed by up to 11% and 6%. All of those were at the Γ point. For five more centres in smaller cells of InGaZnO₄, In₂O₃ and ZnO, three of them at a mean-value point, the higher cutoff and finer grids changed none by over 4%. In narrower gaps the spin reaches further, and the errors are larger: for Se⁺ in Si, in PBEsol, 512 sites on a mesh changed the nearest Si's coupling by about 20%, and a weaker one by over a factor of two. Each PAW file was tested on a few small radicals or free ions, against all-electron X2C in PySCF in the same functional, with the coupling's operator by our own code. Each isotope below has VASP's error in a for the worst test with s-like spin, and for the worst with pure p or d spin, whose a comes from polarisation alone, where there was such a test. Those errors are percentages of the all-electron HSE06 value, and a positive one lies on the side away from zero. With p or d spin, much of r²SCAN's and PBEsol's difference from HSE06 in a is this error in the core's treatment, so b and the atoms' spins compare the functionals more fairly. The field gradients weren't tested in that way. Quadrupole couplings of B, Zn, Ga, Ge and In may be somewhat off. Searching 61 defects again, with three times the random moves, found a lower state at 7 of their 183 stable charges (4%).", "definitions": "Couplings are for H = S·A·I, with the state's whole spin S, and include the sign of the isotope's magnetic moment. The isotropic part a is the contact term. The axial part b is half of the dipolar principal value of largest size, so an axial tensor has a + 2b along its axis and a − b across it. At g = 2, 28.0 MHz splits a line by 1 mT. Vzz is the electric field gradient's principal value of largest size, and η is |Vxx − Vyy|/|Vzz|. In the methods other than HSE06, b and Vzz are from the principal values whose axes lie nearest to HSE06's. An atom's spin is the net spin, in electrons, of all the space that is nearer to it than to any other atom, so a vacancy's is shared among its neighbours. The parts by angular momentum are those within its PAW sphere, which misses much of a diffuse orbital and can take in some of a neighbour's. Places are in Å from the defect's middle. They and the axes are in the Cartesian frame of the primitive cell below. A small v is a vacancy.", "notes": ["Another state, with S = 2, was relaxed too, and in HSE06 lies 0.34 eV above this one.", "In PBEsol a level is partly filled, or a filled one lies above an empty one, so there the state isn't a gapped ground state at this spin.", "Spin lies in the d shell of Fe. Except in high-spin d⁵ and octahedral d³, the missing orbital term can change its couplings by up to a factor of three, or even their sign.", "The quadrupole coupling of Li may be somewhat too large. "], "structure_in_HSE06": {"in_words": "One Fe lies on a 6-fold site of Ga, with 6 O at 1.71 to 2.13 Å. One Li lies on a 4-fold site of Ga, with 4 O at 1.85 to 1.96 Å. Those two atoms are 3.32 Å apart.", "atoms_as_element_x_y_z_spin": ["Fe -0.02 -0.73 1.49 3.56", "Li 0.02 0.73 -1.49 0.00", "O 0.26 0.60 0.45 0.10", "O 1.29 0.76 -2.83 0.00", "O -1.91 -0.75 1.12 0.07", "O -1.12 -0.77 -1.88 0.81", "O -1.11 2.29 -1.82 0.83", "O 0.30 -2.26 0.30 0.14", "O 1.84 -0.74 2.15 0.03", "O -0.20 -2.18 2.84 -0.01", "O -0.19 0.81 2.95 0.06"]}, "spin_on_all_atoms_by_element": {"HSE06": {"Fe": 3.56, "Ga": -0.01, "Li": 0.0, "O": 2.45}, "DD-PBE0": {"Fe": 3.58, "Ga": -0.01, "Li": 0.0, "O": 2.43}, "r²SCAN": {"Fe": 3.37, "Ga": -0.01, "Li": 0.0, "O": 2.65}, "PBEsol": {"Fe": 3.14, "Ga": 0.02, "Li": 0.0, "O": 2.84}}, "isotopes": {"⁵⁷Fe": {"I": "1/2", "γ/2π_MHz/T": 1.379, "natural_abundance_percent": 2.119, "tests_on_radicals": {"with pure d spin": {"all_electron_a_in_HSE06_MHz": -40.0, "VASP's_error_percent": {"HSE06": -3, "r²SCAN": 23, "PBEsol": 2}}}}, "⁷Li": {"I": "3/2", "γ/2π_MHz/T": 16.548, "Q_barn": -0.04, "natural_abundance_percent": 92.41, "tests_on_radicals": {"with s-like spin": {"all_electron_a_in_HSE06_MHz": 385, "VASP's_error_percent": {"HSE06": -5, "r²SCAN": -7, "PBEsol": -4}}}}, "¹⁷O": {"I": "5/2", "γ/2π_MHz/T": -5.774, "Q_barn": -0.0256, "natural_abundance_percent": 0.038, "tests_on_radicals": {"with s-like spin": {"all_electron_a_in_HSE06_MHz": -275, "VASP's_error_percent": {"HSE06": 3, "r²SCAN": 15, "PBEsol": 6}}, "with pure p spin": {"all_electron_a_in_HSE06_MHz": -58.8, "VASP's_error_percent": {"HSE06": 5, "r²SCAN": 69, "PBEsol": 19}}, "VASP's_error_in_b_in_HSE06_percent": 2}}, "⁶⁹Ga": {"I": "3/2", "γ/2π_MHz/T": 10.248, "Q_barn": 0.171, "natural_abundance_percent": 60.108, "tests_on_radicals": {"with s-like spin": {"all_electron_a_in_HSE06_MHz": 1783, "VASP's_error_percent": {"HSE06": -1, "r²SCAN": -3, "PBEsol": 0}}, "with pure p spin": {"all_electron_a_in_HSE06_MHz": -310, "VASP's_error_percent": {"HSE06": 22, "r²SCAN": 31, "PBEsol": 5}}, "VASP's_error_in_b_in_HSE06_percent": -2}}}, "about_the_shells": "No symmetry was imposed on the runs. The approximate point group has those of the crystal's operations that keep the nearby atoms within 0.07 Å (0.2 Å in a flexible network, if its bonds match), and the main spins and their couplings within 15%, in HSE06 or on a mesh if one was run. Spins and tensors are averaged over it, since the supercell and its k-point often have less symmetry than the defect. Where they split like nuclei by more than that, the group found is too low. A shell is the nuclei of one element that lie about as far from the defect's middle and whose principal values match within about 5% of the largest, by symmetry or by chance. Its values are their mean, and its place, neighbours and axis are those of one of them. Only the defect's own atoms, those with the most spin and the most strongly coupled are given, and none that lies nearly as close to the defect's image in the next cell. The values are for one frozen structure, whose spin can be gathered on fewer atoms than ESR finds. A real centre that hops or tunnels between like distortions shows their average, and one on another of the host's sites may differ.", "approximate_point_group": "C1", "shells": [{"nucleus": "⁵⁷Fe", "count": 1, "role": "the defect's own and the one with the most spin in HSE06", "place_Å": "-0.02 -0.73 1.49", "neighbours": "6 O at 1.71 to 2.13 Å", "spin_on_each_atom": {"HSE06": 3.559, "DD-PBE0": 3.584, "r²SCAN": 3.365, "PBEsol": 3.137}, "spin_in_its_sphere_in_HSE06": {"s": 0.012, "p": 0.016, "d": 3.494}, "isotropic_a_MHz": {"HSE06": -12.4, "DD-PBE0": -12.7, "r²SCAN": -9.8, "PBEsol": -9.65}, "core's_part_of_a_in_HSE06_MHz": -20.4, "axial_b_MHz": {"HSE06": -2.71, "DD-PBE0": -2.69, "r²SCAN": -2.81, "PBEsol": -2.9}, "principal_values_in_HSE06_MHz": [-17.9, -11.4, -8.13], "axis_of_b_in_HSE06": "0.16 0.76 -0.64"}, {"nucleus": "⁷Li", "count": 1, "role": "the defect's own", "place_Å": "0.02 0.73 -1.49", "from_the_nearest_atom_with_the_most_spin_Å": 3.32, "neighbours": "4 O at 1.85 to 1.96 Å", "spin_on_each_atom": {"HSE06": -0.003, "DD-PBE0": -0.003, "r²SCAN": -0.003, "PBEsol": 0.003}, "spin_in_its_sphere_in_HSE06": {"s": -0.001, "p": -0.001}, "isotropic_a_MHz": {"HSE06": -0.73, "DD-PBE0": -0.78, "PBEsol": -0.06}, "axial_b_MHz": {"HSE06": 0.49, "DD-PBE0": 0.49, "r²SCAN": 0.49, "PBEsol": 0.5}, "principal_values_in_HSE06_MHz": [-1.47, -0.98, 0.25], "axis_of_b_in_HSE06": "-0.08 0.79 -0.61", "quadrupole_coupling_eQVzz/h_MHz": {"HSE06": 0.18, "DD-PBE0": 0.18, "r²SCAN": 0.17, "PBEsol": 0.14}}, {"nucleus": "¹⁷O", "count": 1, "place_Å": "-1.11 2.29 -1.82", "from_the_nearest_atom_with_the_most_spin_Å": 4.61, "neighbours": "2 Ga at 1.90 to 2.02 Å and 1 Li at 1.95 Å", "spin_on_each_atom": {"HSE06": 0.832, "DD-PBE0": 0.842, "r²SCAN": 0.756, "PBEsol": 0.634}, "spin_in_its_sphere_in_HSE06": {"s": 0.013, "p": 0.674}, "isotropic_a_MHz": {"HSE06": -9.89, "DD-PBE0": -10.1, "r²SCAN": -17.0, "PBEsol": -5.29}, "core's_part_of_a_in_HSE06_MHz": 18.1, "axial_b_MHz": {"HSE06": -21.1, "DD-PBE0": -21.4, "r²SCAN": -19.4, "PBEsol": -16.0}, "principal_values_in_HSE06_MHz": [-52.2, 11.4, 11.1], "axis_of_b_in_HSE06": "-0.25 -0.02 0.97", "quadrupole_coupling_eQVzz/h_MHz": {"HSE06": -12.5, "DD-PBE0": -12.7, "r²SCAN": -10.9, "PBEsol": -7.91}, "η_in_HSE06": 0.48}, {"nucleus": "¹⁷O", "count": 1, "place_Å": "-1.12 -0.77 -1.88", "from_the_nearest_atom_with_the_most_spin_Å": 3.54, "neighbours": "2 Ga at 1.89 to 2.01 Å and 1 Li at 1.92 Å", "spin_on_each_atom": {"HSE06": 0.809, "DD-PBE0": 0.82, "r²SCAN": 0.738, "PBEsol": 0.625}, "spin_in_its_sphere_in_HSE06": {"s": 0.014, "p": 0.658}, "isotropic_a_MHz": {"HSE06": -10.3, "DD-PBE0": -10.6, "r²SCAN": -17.2, "PBEsol": -5.74}, "core's_part_of_a_in_HSE06_MHz": 17.7, "axial_b_MHz": {"HSE06": -20.7, "DD-PBE0": -21.0, "r²SCAN": -19.1, "PBEsol": -15.8}, "principal_values_in_HSE06_MHz": [-51.8, 10.6, 10.2], "axis_of_b_in_HSE06": "-0.24 0.02 0.97", "quadrupole_coupling_eQVzz/h_MHz": {"HSE06": -12.1, "DD-PBE0": -12.3, "r²SCAN": -10.6, "PBEsol": -7.79}, "η_in_HSE06": 0.53}, {"nucleus": "¹⁷O", "count": 1, "place_Å": "0.30 -2.26 0.30", "from_the_nearest_atom_with_the_most_spin_Å": 1.97, "neighbours": "2 Ga at 1.82 to 1.96 Å and 1 Fe at 1.97 Å", "spin_on_each_atom": {"HSE06": 0.142, "DD-PBE0": 0.139, "r²SCAN": 0.164, "PBEsol": 0.187}, "spin_in_its_sphere_in_HSE06": {"s": 0.009, "p": 0.115}, "isotropic_a_MHz": {"HSE06": -12.4, "DD-PBE0": -12.4, "r²SCAN": -14.3, "PBEsol": -12.5}, "core's_part_of_a_in_HSE06_MHz": 3.17, "axial_b_MHz": {"HSE06": -2.0, "DD-PBE0": -2.01, "r²SCAN": -1.93, "PBEsol": -1.61}, "principal_values_in_HSE06_MHz": [-16.4, -11.7, -9.02], "axis_of_b_in_HSE06": "-0.29 0.79 0.55", "quadrupole_coupling_eQVzz/h_MHz": {"HSE06": 4.92, "DD-PBE0": 4.93, "r²SCAN": 4.55, "PBEsol": 4.25}, "η_in_HSE06": 0.51}, {"nucleus": "¹⁷O", "count": 1, "place_Å": "0.26 0.60 0.45", "from_the_nearest_atom_with_the_most_spin_Å": 1.71, "neighbours": "1 Fe at 1.71 Å, 1 Li at 1.96 Å and 1 Ga at 2.04 Å", "spin_on_each_atom": {"HSE06": 0.096, "DD-PBE0": 0.078, "r²SCAN": 0.198, "PBEsol": 0.299}, "spin_in_its_sphere_in_HSE06": {"s": 0.004, "p": 0.074}, "isotropic_a_MHz": {"HSE06": -5.26, "DD-PBE0": -5.3, "r²SCAN": -6.36, "PBEsol": -2.87}, "core's_part_of_a_in_HSE06_MHz": 2.44, "axial_b_MHz": {"HSE06": 7.5, "DD-PBE0": 7.7, "r²SCAN": 6.31, "PBEsol": 5.87}, "principal_values_in_HSE06_MHz": [-15.9, 9.74, -9.61], "axis_of_b_in_HSE06": "0.21 0.81 -0.55", "quadrupole_coupling_eQVzz/h_MHz": {"HSE06": -7.14, "DD-PBE0": -7.39, "r²SCAN": -5.61, "PBEsol": -4.06}, "η_in_HSE06": 0.38}, {"nucleus": "¹⁷O", "count": 1, "place_Å": "-0.60 -0.76 -4.27", "from_the_nearest_atom_with_the_most_spin_Å": 5.79, "neighbours": "3 Ga at 1.85 to 2.01 Å", "spin_on_each_atom": {"HSE06": 0.153, "DD-PBE0": 0.147, "r²SCAN": 0.187, "PBEsol": 0.22}, "spin_in_its_sphere_in_HSE06": {"s": 0.006, "p": 0.136}, "isotropic_a_MHz": {"HSE06": -6.63, "DD-PBE0": -6.59, "r²SCAN": -7.75, "PBEsol": -4.94}, "core's_part_of_a_in_HSE06_MHz": 3.79, "axial_b_MHz": {"HSE06": -4.52, "DD-PBE0": -4.35, "r²SCAN": -5.33, "PBEsol": -5.96}, "principal_values_in_HSE06_MHz": [-15.7, -2.13, -2.09], "axis_of_b_in_HSE06": "-0.23 -0.01 0.97", "quadrupole_coupling_eQVzz/h_MHz": {"HSE06": 2.92, "DD-PBE0": 3.05, "r²SCAN": 2.23, "PBEsol": 1.75}, "η_in_HSE06": 0.13}, {"nucleus": "⁶⁹Ga", "count": 1, "place_Å": "-0.08 3.83 -1.44", "from_the_nearest_atom_with_the_most_spin_Å": 5.42, "neighbours": "4 O at 1.82 to 1.90 Å", "spin_on_each_atom": {"HSE06": -0.007, "DD-PBE0": -0.006, "r²SCAN": -0.007, "PBEsol": -0.005}, "spin_in_its_sphere_in_HSE06": {"s": -0.005, "p": -0.01, "d": 0.005}, "isotropic_a_MHz": {"HSE06": -13.4, "DD-PBE0": -13.3, "r²SCAN": -13.7, "PBEsol": -12.2}, "axial_b_MHz": {"HSE06": 0.2, "DD-PBE0": 0.21, "r²SCAN": 0.22, "PBEsol": 0.23}, "principal_values_in_HSE06_MHz": [-13.7, -13.5, -13.0], "axis_of_b_in_HSE06": "-0.24 -0.20 0.95", "quadrupole_coupling_eQVzz/h_MHz": {"HSE06": 24.3, "DD-PBE0": 24.7, "r²SCAN": 21.5, "PBEsol": 18.4}, "η_in_HSE06": 0.97}], "agreement_between_methods": {"about": "Each is against HSE06. The overlap is 1 − Σ|s − s′|/Σ(|s| + |s′|) over all atoms, and is 1 where their spins are the same. The counts and the mean are over the shells above that have a principal value of 5 MHz or more in HSE06, and the mean is of the changes' sizes, in the principal value whose axis lies nearest to that of HSE06's largest. DD-PBE0 has nearly HSE06's share of exact exchange in this host, so their agreement is little test.", "DD-PBE0": {"overlap_of_the_atoms'_spins": 0.99, "shells_with_the_same_sign_of_a": "7 of 7", "same_strongest_shell": true, "mean_change_in_the_largest_principal_value_percent": 1}, "r²SCAN": {"overlap_of_the_atoms'_spins": 0.94, "shells_with_the_same_sign_of_a": "7 of 7", "same_strongest_shell": true, "mean_change_in_the_largest_principal_value_percent": 8}, "PBEsol": {"overlap_of_the_atoms'_spins": 0.87, "shells_with_the_same_sign_of_a": "7 of 7", "same_strongest_shell": false, "mean_change_in_the_largest_principal_value_percent": 16}}, "host_crystal": {"space_group": "C2/m", "primitive_cell_Å": ["0.0000 3.0398 0.0000", "-1.3888 0.0000 5.6410", "6.1283 -1.5199 0.0022"], "supercell_matrix": [[-2, -2, -1], [-4, 1, 0], [1, -1, -2]], "nearest_image_Å": 12.6}, "run_times": ["a rough start in PBEsol or PBEsol+U, an HSE06 relaxation, and the couplings in HSE06 and then in the three other methods, in VASP (170 atoms): 14,919 s on 32 vCPUs (AMD EPYC).", "a rough start in PBEsol or PBEsol+U and an HSE06 relaxation of the other state, in VASP (170 atoms): 12,562 s on 32 vCPUs (Intel Xeon)."]}